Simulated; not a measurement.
{"formula": "K2F3", "space_group": "Imma", "property": "refractive index and optical absorption", "method": {"name": "r²SCAN by independent particles, moved to HSE06's gap, without excitons, local fields, phonons or spin–orbit coupling", "program": "dft", "known_error": "We have no test on magnets, and in our tests on 54 other crystals with direct gaps over 1.2 eV, it missed the refractive index measured below the gap by 3% on average."}, "notes": ["The onsets share the error of HSE06's gap. We have no test on such magnets, and in our tests on 44 magnetic insulators of 3d metals HSE06 missed the measured gap by 0.7 eV on average.", "Coordinates of k are in the reciprocal axes of the conventional cell.", "The remaining notes are on the crystal's structure and ground state.", "Where the moments lie on non-metals, the gap in r²SCAN can be far narrower than a hybrid functional's.", "r²SCAN can choose the wrong magnetic order, or give one to a crystal that really has none."], "caution": "Some of these results are doubtful; see the notes after them.", "values": {"refractive_index_at_long_wavelengths": 1.41, "electronic_permittivity": 2.0, "refractive_index_at_589_nm": 1.44, "refractive_index_at_589_nm_by_polarisation": {"along a": 1.34, "along b": 1.36, "along c": 1.59}, "birefringence_at_long_wavelengths": 0.214, "birefringence_at_589_nm": 0.254, "abbe_number": 22, "onset_of_direct_absorption_at_1_per_μm_eV": 3.13, "onset_above_band_gap_eV": 0.18, "onset_of_direct_absorption_at_10_per_μm_eV": 5.29, "direct_absorption_at_589_nm_per_μm": 0, "efficiency_of_an_ideal_solar_cell_0.5_μm_thick_by_direct_absorption_percent": 2.5}, "structure": {"cell": {"a": 5.209, "b": 10.115, "c": 7.341}, "sites": [["K", "4a", 0, 0, 0], ["K", "4e", 0, 0.25, 0.4317], ["F", "4e", 0, 0.25, 0.0781], ["F", "8h", 0, 0.0218, 0.6293]], "relaxed_in": "r²SCAN", "starting_structure": "a calculated one from the Alexandria database"}, "ground_state": {"method": "r²SCAN", "program": "dft", "energy_above_hull_meV_per_atom": 21, "magnetic_order": "ferromagnetic", "kind_of_order_is_decided_in_this_method": false}, "notes_on_the_results": {"notes": ["Every transition is moved up by 1.83 eV, which makes the least direct gap 2.97 eV, as in HSE06. That is also its band gap, to within 0.02 eV.", "The transition across r²SCAN's least direct gap, at a point near k = (0, 0.14, 0.63), is forbidden or nearly so: its Kane energy 2|p|²/m is under 0.01 eV. The first transition at that point whose mean Kane energy is 1 eV or more lies 2.49 eV higher.", "Some polarisation reaches 1 per μm at 3.01 eV, and each has done so by 4.19 eV. But they don't all reach it at once until 5.34 eV. By axis, it is first reached at 4.18 eV along a, 3.01 eV along b and 3.13 eV along c.", "Up to 10 eV, the mean ε₂, smoothed by 0.1 eV, has peaks of 0.16 at 3.2 eV, 0.19 at 4.4 eV and 4.1 at 5.5 eV.", "Sunlight (AM1.5G) offers 2.1 mA/cm² above the band gap of 2.95 eV, of which a film 500 nm thick on a mirror, with no reflection at its front, absorbs 1.0. With only the radiative loss of a perfect absorber with that gap, a film's efficiency would be 2.5%. That is as uncertain as the absorption near the edge.", "The shift exceeds the gap that it corrects, so the strength of the absorption near the edge is uncertain. Where that absorption is strong, the index is uncertain too, even at long wavelengths. In a magnet one shift for all transitions is crude, and those within an ion's own shell, which colour many such crystals, are missing.", "The remaining notes are on the crystal's structure and ground state.", "The magnetic order is undecided, since the lowest states are too close to rank with confidence."]}, "run_times": {"this_property": ["HSE06 single point with band energies (10 atoms, 45 k-points, bands at 6 k-points, spin-polarised): 15 s on 16 vCPUs (AMD EPYC).", "r²SCAN single point with independent-particle optics (10 atoms, 192 k-points, 96-point k-mesh for the optics, 79 bands, k·p interpolation between the k-points, spin-polarised): 52 s on 4 vCPUs (AMD EPYC).", "r²SCAN single point with independent-particle optics (10 atoms, 192 k-points, 1 k-point for the optics, 15 empty bands, spin-polarised): 37 s on 4 vCPUs (AMD EPYC).", "Together these used 9.9 vCPU-minutes."]}}